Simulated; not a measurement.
{"formula": "MnPt4Zn3", "space_group": "I4/mmm", "property": "electric field gradients and quadrupole couplings", "method": {"name": "r²SCAN", "program": "dft", "known_error": "These runs use the DFT code's usual PAW data, as the ground state did."}, "notes": ["The gradients are for atoms at rest. Vzz is the tensor's principal value of largest size. A coupling is the size of eQVzz/h, for the isotope's tabulated quadrupole moment Q (Stone, IAEA, INDC(NDS)-0833, 2021). A site's number counts its element's sites in the structure's order.", "Spin–orbit coupling is left out, which can move the gradients at and beside Pt. In our tests it moved some heavy elements' by next to nothing, and Bi's in Bi₂Se₃ by over half.", "We haven't compared a gradient at Pt with measurement, so the known error doesn't cover it.", "The gradients are those of the magnetic state, whose order, uneven filling of the orbitals or slight distortion can give a site a gradient or an asymmetry that the structure's symmetry forbids. Where it makes a site's atoms differ, the largest is given. An NQR line leaves out the hyperfine field of that order, which would split it.", "The remaining notes are on the crystal's structure and ground state.", "r²SCAN can give a metal moments that are too large, or that the real one lacks, and can choose the wrong order."], "caution": "Some of these results are doubtful; see the notes after them.", "values": {"sites": {"Mn": {"Vzz_1e21_V_per_m2": -2.54, "asymmetry": 0.0, "isotope": "55Mn", "quadrupole_coupling_size_MHz": 20.3, "highest_NQR_line_MHz": 6.09}, "Pt": {"Vzz_1e21_V_per_m2": 18.0, "asymmetry": 0.28, "Vzz_axis": "along c"}, "Zn1": {"Vzz_1e21_V_per_m2": -1.5, "asymmetry": 0.0, "isotope": "67Zn", "quadrupole_coupling_size_MHz": 4.43, "highest_NQR_line_MHz": 1.33}, "Zn2": {"Vzz_1e21_V_per_m2": -2.07, "asymmetry": 0.0, "isotope": "67Zn", "quadrupole_coupling_size_MHz": 6.12, "highest_NQR_line_MHz": 1.84}}}, "structure": {"cell": {"a": 4.045, "c": 14.011}, "sites": [["Mn", "2a", 0, 0, 0], ["Pt", "8g", 0, 0.5, 0.1268], ["Zn", "2b", 0, 0, 0.5], ["Zn", "4e", 0, 0, 0.2507]], "relaxed_in": "r²SCAN", "starting_structure": "a calculated one from the Alexandria database"}, "ground_state": {"method": "r²SCAN", "program": "dft", "energy_above_hull_meV_per_atom": 3, "magnetic_order": "antiferromagnetic"}, "notes_on_the_results": {"notes": ["By Löwdin's projections in the DFT code, Pt's d orbitals hold 9.27 electrons, and dxy + dx²−y² − (dxz + dyz)/2 − dz² is −0.06, with z along the axis of Vzz. These counts move charge from anions to cations, so they compare only between sites with like neighbours, and to about 0.03 electron. A positive imbalance makes Vzz more positive, but uneven p orbitals, which aren't counted, often outweigh it.", "The gradient at Pt is what is left of large parts that cancel.", "At Mn, Zn1 and Zn2, a coarser mesh of k-points may change the gradient by up to a quarter, or by 0.04 × 10²¹ V/m² where it is small."]}, "run_times": {"this_property": ["r²SCAN single point with electric field gradients (16 atoms, 768 k-points, spin-polarised): 56 s on 16 vCPUs (Intel Xeon).", "r²SCAN single point with electric field gradients on a coarser k-mesh as a check (16 atoms, 392 k-points, spin-polarised): 47 s on 4 vCPUs (Intel Xeon).", "r²SCAN single point (16 atoms, 392 k-points, spin-polarised): 30 s on 16 vCPUs (AMD EPYC).", "Together these used 26 vCPU-minutes."]}}